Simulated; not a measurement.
{"formula": "BeZnSn2As4", "space_group": "I-4", "property": "point defect", "of": {"defect": "Sb on Sn's site", "site": ["Sn", "2d", 0, 0.5, 0.75]}, "method": {"name": "HSE06 supercell at one k-point, with the atoms held where r²SCAN left them after a search in PBEsol, and corrected for its size", "program": "VASP 6.6.1, with our DFT code for the band gap and the permittivities, our DFT code for the step to the valence-band top, and pydefect 0.10.1 for the correction", "known_error": "Twenty donors' levels were 0.13 eV from measured ones on average, but the eight deeper than 0.1 eV were 0.3 off and the worst 1.2. Any check of this hybrid's levels against measurement, here or in the notes, used r²SCAN's step from the supercell's highest filled level to the valence-band top. None was repeated with the hybrid's own step, which is used here. That step is calculated in our DFT code, and is taken to be the same in VASP."}, "notes": ["Charges from +1 to −1 were calculated, in a supercell of 48 atoms whose images lie 10.7 Å apart. There, at one mean-value k-point, away from Γ, VASP relaxed eleven defect structures with PBEsol, and then, with r²SCAN, the best at each charge that the defect held. A relaxation stops, often at its first step in the second functional, once it is predicted to gain under 4 meV more in the first or 8 meV in the second, and that gain is counted. One that runs out of steps may have up to 50 meV left. The size correction (after Kumagai and Oba) uses a static permittivity of 14.3 to 14.4 by axis. Of two sites it is on the one that is lowest at a charge of +1, by 0.11 eV in PBEsol. Its other charges were started only there, and on another site its levels may differ.", "Only the nearest neighbours are listed, so longer bonds may be left out.", "The remaining notes are on the crystal's structure and ground state.", "With spin–orbit coupling a gap in r²SCAN is usually too narrow, so it needn't be nearer the real one than the gap without."], "structure": {"cell": {"a": 5.73, "c": 11.554}, "sites": [["Be", "2a", 0, 0, 0], ["Zn", "2c", 0, 0.5, 0.25], ["Sn", "2b", 0, 0, 0.5], ["Sn", "2d", 0, 0.5, 0.75], ["As", "8g", 0.2119, 0.2362, 0.1197]], "relaxed_in": "r²SCAN", "starting_structure": "a calculated one from the Open Quantum Materials Database"}, "values": {"host_band_gap_eV": 1.15, "stable_charges": [1, 0], "transition_levels": [{"charges": "+1/0", "above_valence_band_eV": 1.02, "below_conduction_band_eV": 0.13}]}, "ground_state": {"method": "r²SCAN", "program": "our DFT code", "energy_above_hull_meV_per_atom": 5, "magnetic_order": "none"}, "notes_on_the_results": {"notes": ["VASP then ran HSE06 on three of the defect's structures and on the perfect cell, with the atoms held. Those are the states that were stable in r²SCAN or might become so, and the hybrid hasn't tested any other charge. The valence-band top is the perfect cell's highest level, moved by HSE06's own step from its k-point to the true top, and the gap of 1.2 eV is HSE06's by our DFT code. These values leave out spin–orbit coupling, which narrows the ground state's gap by 0.11 eV. The step from the perfect cell's highest filled level to the valence-band top is 0.55 eV, by two HSE06 runs in our DFT code on r²SCAN's structures: the perfect supercell at its one k-point, and the crystal's own cell on a k-mesh. Having only one k-point shifts that level, usually downwards through the exact exchange, and counting the step from it cancels that error.", "As the Fermi level rises through the gap, the defect's charge goes from +1 to 0. (+1/0) lies 1.02 eV above the valence-band top and 0.13 eV below the conduction-band bottom. No negative state was found to be stable in the gap (though the crossing (0/−1) lies only 0.16 eV inside the conduction band).", "Counting from the valence-band top, the study from r²SCAN's energies, in the same gap, has (+1/0) at 0.89 eV.", "At a charge of +1, it has 4 As at 2.63 Å, where Sn had 4 As at 2.61 Å. At a charge of 0, with one unpaired electron and 73% of the atoms' spin on four As and one Sb, it has 4 As at 2.70 Å, where Sn had 4 As at 2.61 Å.", "The remaining notes are on the crystal's structure and ground state.", "At its size, the gap in r²SCAN is typically 20 to 40% too narrow, by our tests, and can be under half the real one."]}, "run_times": {"this_property": ["Our DFT code, r²SCAN single point (8 atoms, 4×4×4 k-mesh): 10 s on 4 vCPUs (Intel Xeon Platinum 8488C).", "Our DFT code, HSE06 single point with band energies (8 atoms, 75 k-points, bands at 2 k-points): 56 s on 16 vCPUs (AMD EPYC).", "Our DFT code, r²SCAN single point with band energies (8 atoms, 5×5×5 k-mesh, bands at 4 k-points): 11 s on 4 vCPUs (Intel Xeon Platinum 8488C).", "Our DFT code, r²SCAN DFPT Γ-point phonons, permittivity and Born charges with their ground state (8 atoms, 200 k-points, further k-points of its own for the field's response): 5.3 min on 4 vCPUs (Intel Xeon 6975P-C).", "pydefect, finite-size charge corrections, 14 runs: 2 to 3 s each on 4 vCPUs, summing to 30 s.", "Our DFT code, HSE06 single point of the perfect supercell for the step to the valence-band top (48 atoms, 1 k-point): 10 s on 16 vCPUs (Intel Xeon).", "Our DFT code, HSE06 single point with band edges for the step to the valence-band top (8 atoms, 125 k-points): 10 s on 16 vCPUs (Intel Xeon).", "Its runs, timed or not, include those on the perfect crystal, and the semilocal search for the defect's structures."]}}